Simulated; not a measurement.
{"title": "HF breaking the last Si–N back bond of (*N)SiF₃, with NH₃ as the proton's relay, on β-Si₃N₄(10-10) with 4.5 NH₂ and 4.5 NH per nm² (after 2 HF)", "sort": "cleavage of the last back bond", "process": "chemical etching, by neutral molecules or atoms in a vacuum, with no ions, light or solvent", "equation": "(*N)SiF₃ + HF(g) + NH₃(g) → *NH + NH₃(g) + SiF₄(g)", "notation": "A star marks an atom that is bound to the rest of the solid, a dot a dangling bond, and (g) one molecule or atom in the gas.", "surface": "β-Si₃N₄(10-10) with 4.5 NH₂ and 4.5 NH per nm². On the reacting Si atom, F took the place of NH₂. The surface had already been through (*N)₃SiF + HF(g) → (*N)₂SiF₂ + *NH. Then came (*N)₂SiF₂ + HF(g) → (*N)SiF₃ + *NH. Each earlier step gave the lowest such product that a search found, whatever its barrier. The reacting atom also has a dative bond to *NH₂, which the step's equation leaves out.", "molecules": ["HF, hydrogen fluoride", "NH₃, ammonia"], "series": [{"series": "A molecule breaks one of a surface atom's bonds (the etchant: HF; the surface: β-Si₃N₄(10-10) with 4.5 NH₂ and 4.5 NH per nm²; the site: 1; the bond: to *N (a back bond); the atom's end groups: F₃; the atom's bonds to the solid: 1; the earlier steps: 2 × HF)", "what_changes": "the proton's relay", "here": "NH₃"}, {"series": "A molecule breaks one of a surface atom's bonds (the etchant: HF; the proton's relay: NH₃; the atom's end groups: F₃; the atom's bonds to the solid: 1; the earlier steps: 2 × HF; the kind of bond: one to the solid)", "what_changes": "the surface and its site", "here": "β-Si₃N₄(10-10) with 4.5 NH₂ and 4.5 NH per nm²; site 1; (*N)SiF₃; bond to *N (a back bond)"}, {"series": "A molecule breaks one of a surface atom's bonds (the etchant: HF; the proton's relay: NH₃; the surface: β-Si₃N₄(10-10) with 4.5 NH₂ and 4.5 NH per nm²; the site: 1; the atom's end groups at first: F; the kind of bond: one to the solid; the earlier steps' gas: HF)", "what_changes": "the number of earlier steps on that atom", "here": "2, (*N)SiF₃, bond to *N (a back bond)"}], "method": {"slab": "The slab was cut from the bulk crystal, with six planes of Si. Its lowest layers are held at the bulk's places, and their cut bonds are capped with H. Its top was annealed with the learned potential PET-MAD-S 1.6, and r²SCAN+rVV10 then chose among several forms. For this record DFT relaxed all but the 48 held atoms of the slab's 122 (Si₃₆N₅₃H₃₀F₃), in a periodic cell of 11.56 by 11.56 Å at 98° (1.32 nm²) that is 25 Å high. The cell's sides and the held atoms' places were set beforehand, with our DFT code, another plane-wave PAW code.", "dft": "Plane-wave PAW DFT in VASP 6.6.1, with a cutoff of 500 eV, the Γ point alone, Gaussian smearing of 0.01 eV and a dipole correction. Each gas is one molecule in a box, at the same cutoff. The PAW datasets are VASP's F_GW_new, H_GW, N_GW_new and Si, whose projectors are applied in real space on slabs. Structures were converged on r²SCAN+rVV10's own forces, to 0.03 eV/Å unless a doubt says otherwise, by our optimiser, in which a learned potential only chooses the next point. Each energy is then a single point from a fresh start, with its total moment held at a whole number. Where a closed shell on a slab had orbitals that polarise easily, or a narrow gap, a start with opposed moments was tried too, and a triplet if that won, if the gap was narrow or, in r²SCAN+rVV10, if one atom had filled and empty levels close together. A molecule with a small gap was tried at other total moments. Other methods began from r²SCAN+rVV10's moments, and on a slab kept an open shell's total. The lowest state is given, and that search can miss a lower one. The values in HSE06-D3(BJ), rev-vdW-DF2 and RPBE are such single points on r²SCAN+rVV10's structures, and not those methods' own minima or saddles. RPBE has no dispersion term, so can put a state that dispersion binds, as it does a large adsorbed molecule, far too high. Short launches in RPBE start each run, seed its spins, and print the charges of r²SCAN+rVV10's orbitals, which they then hold still. Their energies and forces, of which VASP can warn, aren't used. HSE06's exact exchange is on VASP's coarser grid (PRECFOCK = Fast), which by an estimate puts about 1% of such cases off by 0.02 to 0.05 eV, or over 10% of a small value.", "search": "Paths were searched with the potential PET-MAD (PET-MAD-S 1.6, learned from r²SCAN without spin), with D3(BJ) added. From 1 choice of reacting atoms it relaxed 159 poses with the bonds half made, tried to climb from 11 of them to saddles, and drove the bonds from 42 other starts, and found 2 paths, repeats included. One of the lowest paths was then tried in DFT. Each saddle has a negative curvature in DFT, and was followed down on both sides. A lower path, or another reaction altogether, may exist. Any barrier between the gas and the path's start wasn't searched for in DFT. Beside those counts, a second search from 23 new starts, with another learned potential, offered DFT no further path. The lowest product was also sought by a second search, from new starts. Adsorbed forms were then sought again, by 350 relaxations on PET-MAD, this time also keeping those in which a proton passes to a base. Some began on the nearby NH₂ groups, which was only tried for hydrogen halides. DFT relaxed 4 of the new forms.", "clusters": "A value “on a cluster” is the slab's in HSE06-D3(BJ), plus the named method's less HSE06-D3(BJ)'s on H13F4N5Si3, which is cut from each structure around the reacting atoms, with H on its 7 cut bonds. A gas is its own cluster. Those runs are PySCF's, all-electron and scalar-relativistic (X2C), with density fitting and no counterpoise correction. The functionals are in x2c-TZVPPall with added diffuse functions, and the VV10 and rVV10 terms are evaluated on densities that were converged without them. Whatever the cluster leaves out, such as most of a molecule's binding by dispersion, stays the hybrid's. As a test of the cut, the change from r²SCAN+rVV10 to HSE06-D3(BJ) in the barrier differs by 0.02 eV between cluster and slab, or 2% of that value. In six steps of deposition, ωB97M-V's values on a cluster lay a mean 0.07 eV (6%) from its values on the whole slab in our DFT code, mostly binding more, and 0.19 eV (25%) for one adsorption.", "zero_point_terms": "They are harmonic, from the vibrations of 16 atoms at and around the reacting bonds, with all the others held. DFT's are from central differences of 0.03 Å, which soften the turning of an X–H, so that a free H₂'s or HF's reads up to about 200i cm⁻¹. "}, "known_errors": ["Where 17 saddles from the same search were set against experiments, mostly for small molecules on silicon and metals, r²SCAN+rVV10's energy from the gas was off by 0.38 eV on average (70% of their mean size), and too low in 16. Against seven measured activation energies of eliminations from silanes, halodisilanes and germanes in the gas, r²SCAN+rVV10 with zero-point terms was off by 0.18 eV on average (8%), and missed our mark on the changes between like reactions (0.28 eV off, or about 100% of their mean size). On those molecules ωB97M-V (7%) and CCSD(T) (5%) met our marks. The highest step of one atom's removal didn't predict the measured activation energies of eight whole etches of Si and SiO₂, and missed our mark. Three of those, all by halogens or their atoms, had a stage for which no path to a stable product was found, and the other five were off by 0.8 eV on average (about 80%). These checks, and any counts of repeated searches, are from calculations in our DFT code, another code. The quickest 26 of 28 steps that were searched afresh in both codes had the same sort of outcome, though in one a search found only a part of the path. Their r²SCAN+rVV10 barriers and other energies differed by a mean 0.018 eV (under 2%), and by at most 0.05 eV but for two reaction energies (0.13 and 0.28 eV), whose searches probably found different products. The other 2 weren't compared.", "In a random 44 steps with a whole barrier, a harder search from another seed moved that by a mean 0.04 eV (3%), and lowered no highest saddle by over 0.05 eV, but in two it found only a barrier 0.3 or 0.5 eV (5 or 48%) higher. Of eight with a partial or stray path, it lowered one by 1.05 eV (75% of those barriers' mean). Of 11 with no barrier, it gave a saddle in one. ", "Energies are electronic ones, extrapolated to no smearing, with no zero-point, thermal or entropy terms and no spin–orbit coupling. They hold for this slab and coverage, and the slab's size wasn't varied for this case.", "A lower adsorbed form may still lie nearby. ", "A surface that earlier steps prepared may not be in its lowest form. "], "reacting_bonds": {"mechanism_searched": "The reacting Si atom gains F, and the N atom from which it parts gains H. The proton goes by way of NH₃, which takes it and gives up one of its own.", "site_and_mechanism": "by a relay", "bonds_to_form": ["Si79–F123", "N125–H124", "N69–H126"], "bonds_to_break": ["F123–H124", "N125–H126", "Si79–N69"], "bonds_free_to_break_or_stay": ["Si79–N104"]}, "outcome": "Three saddles were found on the path. The step's largest rise is from intermediate 3 to the products apart.", "values": [{"quantity": "barrier", "definition": "The energy of saddle 1 less that of the adsorbed complex. It's the path's largest rise from a minimum to a later saddle. The path itself starts 0.12 eV above the latter, and no barrier between those two was calculated. Each method takes its own largest such value, among the sound states that it calculated, so in ωB97M-V on a cluster it's from intermediate 1 to saddle 2.", "eV": {"r²SCAN+rVV10": 0.97, "HSE06-D3(BJ)": 1.08, "rev-vdW-DF2": 0.94, "RPBE": 1.0, "ωB97M-V on a cluster": 1.05}, "agreement": "The slab's 3 methods with dispersion span 0.14 eV, or 14% of r²SCAN+rVV10's value.", "zero_point_term_to_add_eV": {"r²SCAN+rVV10": 0.0}}, {"quantity": "saddle's energy from the gas", "definition": "The energy of saddle 1 less that of the reactants apart. It's negative where the saddle lies below the gas's level.", "eV": {"r²SCAN+rVV10": -0.58, "HSE06-D3(BJ)": -0.41, "rev-vdW-DF2": -0.56, "RPBE": 0.24, "ωB97M-V on a cluster": -0.37}, "agreement": "The slab's 3 methods with dispersion agree on the sign, and span 0.17 eV, or 29% of r²SCAN+rVV10's value. RPBE, without dispersion, has the opposite sign to r²SCAN+rVV10.", "zero_point_term_to_add_eV": {"r²SCAN+rVV10": 0.14}}, {"quantity": "reverse barrier", "definition": "The energy of saddle 1 less that of intermediate 3. It's the largest such rise on the way back from the path's end. Each method takes its own largest such value, among the sound states that it calculated, so in HSE06-D3(BJ), rev-vdW-DF2 and RPBE it's from the path's end to saddle 1.", "eV": {"r²SCAN+rVV10": 1.48, "HSE06-D3(BJ)": 1.46, "rev-vdW-DF2": 1.34, "RPBE": 1.68, "ωB97M-V on a cluster": 1.54}, "agreement": "The slab's 3 methods with dispersion span 0.14 eV, or 9% of r²SCAN+rVV10's value.", "zero_point_term_to_add_eV": {"r²SCAN+rVV10": -0.14}}, {"quantity": "largest rise", "definition": "Each method's own largest rise from one state to a later one, between the reactants and the products, among the states that it calculated. In r²SCAN+rVV10 it's from intermediate 3 to the products apart.", "eV": {"r²SCAN+rVV10": 1.66, "HSE06-D3(BJ)": 1.64, "rev-vdW-DF2": 1.52, "RPBE": 1.0, "ωB97M-V on a cluster": 1.59}, "agreement": "The slab's 3 methods with dispersion span 0.14 eV, or 8% of r²SCAN+rVV10's value.", "zero_point_term_to_add_eV": {"r²SCAN+rVV10": -0.24}}, {"quantity": "adsorption energy", "definition": "The energy of the adsorbed complex less that of the reactants apart. It's negative where the gas binds, before it reacts. Only places near the reacting sites were searched.", "eV": {"r²SCAN+rVV10": -1.55, "HSE06-D3(BJ)": -1.49, "rev-vdW-DF2": -1.5, "RPBE": -0.76, "ωB97M-V on a cluster": -1.38}, "agreement": "The slab's 3 methods with dispersion agree on the sign, and span 0.06 eV, or 4% of r²SCAN+rVV10's value. RPBE, without dispersion, has the same sign as r²SCAN+rVV10.", "zero_point_term_to_add_eV": {"r²SCAN+rVV10": 0.14}}, {"quantity": "reaction energy", "definition": "The energy of the products apart less that of the reactants apart. It's negative where the step releases energy. The surface after was relaxed from this path's end, and may not be in its lowest form.", "eV": {"r²SCAN+rVV10": -0.4, "HSE06-D3(BJ)": -0.24, "rev-vdW-DF2": -0.38, "RPBE": -1.07, "ωB97M-V on a cluster": -0.31}, "agreement": "The slab's 3 methods with dispersion agree on the sign, and span 0.16 eV, or 40% of r²SCAN+rVV10's value. RPBE, without dispersion, has the same sign as r²SCAN+rVV10.", "zero_point_term_to_add_eV": {"r²SCAN+rVV10": 0.04}}, {"quantity": "reaction energy before anything leaves", "definition": "The energy of the path's end less that of the reactants apart.", "eV": {"r²SCAN+rVV10": -2.06, "HSE06-D3(BJ)": -1.88, "rev-vdW-DF2": -1.9, "RPBE": -1.44, "ωB97M-V on a cluster": -1.9}, "agreement": "The slab's 3 methods with dispersion agree on the sign, and span 0.18 eV, or 9% of r²SCAN+rVV10's value. RPBE, without dispersion, has the same sign as r²SCAN+rVV10.", "zero_point_term_to_add_eV": {"r²SCAN+rVV10": 0.23}}, {"quantity": "desorption energy of what leaves", "definition": "The energy of the products apart less that of the path's end. It includes the surface's relaxation afterwards, and no barrier to it was searched for.", "eV": {"r²SCAN+rVV10": 1.66, "HSE06-D3(BJ)": 1.64, "rev-vdW-DF2": 1.52, "RPBE": 0.37, "ωB97M-V on a cluster": 1.59}, "agreement": "The slab's 3 methods with dispersion agree on the sign, and span 0.14 eV, or 8% of r²SCAN+rVV10's value. RPBE, without dispersion, has the same sign as r²SCAN+rVV10.", "zero_point_term_to_add_eV": {"r²SCAN+rVV10": -0.19}}], "rate_constants": {"about": "log₁₀ of rates in s⁻¹ over one saddle at one site, by harmonic transition-state theory. Each takes its method's energies, and r²SCAN+rVV10's quantum vibrations of the atoms that the zero-point terms cover, with those under 50 cm⁻¹ raised to that. The spread is that of the methods with dispersion. It isn't the whole error, since tunnelling, other paths, anharmonic motion and the other atoms' entropy are left out. None is given where a barrier is too low for the theory, or from a molecule that the method binds by under 3kT. They haven't been checked against measurements, and aren't rates of growth or etching.", "tables": [{"of": "From the adsorbed complex over saddle 1. The molecule can desorb instead, so this doesn't rank gases by how readily they react. The products lie above this saddle, so the whole step can be far slower. In ωB97M-V on a cluster another of the path's rises is larger, so there the step can be slower than this.", "rates": [{"celsius": 25, "log10_per_second": {"r²SCAN+rVV10": -4.5, "HSE06-D3(BJ)": -6.3, "rev-vdW-DF2": -4.0, "RPBE": -5.0, "ωB97M-V on a cluster": -5.2}, "spread_in_decades": 2.3}, {"celsius": 250, "log10_per_second": {"r²SCAN+rVV10": 2.5, "HSE06-D3(BJ)": 1.5, "rev-vdW-DF2": 2.8, "RPBE": 2.2, "ωB97M-V on a cluster": 2.1}, "spread_in_decades": 1.3}, {"celsius": 600, "log10_per_second": {"r²SCAN+rVV10": 6.2, "HSE06-D3(BJ)": 5.6, "rev-vdW-DF2": 6.4, "RPBE": 6.1, "ωB97M-V on a cluster": 6.0}, "spread_in_decades": 0.8}]}, {"of": "Backwards from intermediate 3 over saddle 1. The molecule can desorb instead, so this doesn't rank gases by how readily they react. In HSE06-D3(BJ) another of the path's rises is larger, so there the step can be slower than this.", "rates": [{"celsius": 25, "log10_per_second": {"r²SCAN+rVV10": -10.2, "HSE06-D3(BJ)": -9.3, "rev-vdW-DF2": -7.5, "RPBE": null, "ωB97M-V on a cluster": -11.1}, "spread_in_decades": 3.6}, {"celsius": 250, "log10_per_second": {"r²SCAN+rVV10": -0.3, "HSE06-D3(BJ)": 0.3, "rev-vdW-DF2": 1.3, "RPBE": null, "ωB97M-V on a cluster": -0.8}, "spread_in_decades": 2.1}, {"celsius": 600, "log10_per_second": {"r²SCAN+rVV10": 5.0, "HSE06-D3(BJ)": 5.3, "rev-vdW-DF2": 6.0, "RPBE": null, "ωB97M-V on a cluster": 4.7}, "spread_in_decades": 1.3}]}]}, "notes": ["Where two minima follow each other on the path, the saddle between them wasn't located. They can differ in conformation or in bonding.", "A separate search over sites and conformers found no product of this equation alone that lies more than 0.05 eV below this path's."], "states": {"about": "All of these are r²SCAN+rVV10's, unless a key names another method. An atom's number is its place in the cell, and a bonded neighbour is any atom within about 1.3 times the sum of the covalent radii, which at a saddle can be a mere contact. Energies count from the surface before the step, with any arriving gas far away. An imaginary wavenumber is from DFT's curvature along a direction that the optimiser's model gave, so its size is roughly a lower limit. Stiff vibrations are the harmonic ones above 1300 cm⁻¹, of the atoms around the reacting bonds alone. A slab's gap and edges are those of the whole thin slab at its k-points, surface states and underside included, so they aren't the material's own. Where a molecule has no bound empty level, its LUMO is a state of its box. The dipole is the whole cell's, and is positive where its positive end is on top. Bader's charges are from VASP's smooth valence density, in basins that critic2 found, and in tests lay up to 0.23 e from those of our DFT code (about 6% of Si's, and 10% of H's). ", "in_order": [{"state": "the surface before the step", "is": "a minimum", "lengths_Å": {"Si79–N69": 1.77, "Si79–N104": 1.95}, "stiff_vibrations_per_cm": [1592, 3389, 3521], "bonded_neighbours_Å": {"N69": "Si81 1.71, Si51 1.76, Si79 1.77", "Si79": "F118 1.61, F119 1.62, F121 1.65, N69 1.77, N104 1.95", "N104": "H114 1.02, H111 1.02, Si81 1.80, Si79 1.95"}, "bader_charges_e": {"N69": -2.29, "Si79": 3.23, "N104": -1.74}, "gap_eV": {"r²SCAN+rVV10": 4.09, "HSE06-D3(BJ)": 4.7}, "band_edges_from_the_vacuum_eV": {"r²SCAN+rVV10": {"highest_filled": -4.98, "lowest_empty": -0.89}, "HSE06-D3(BJ)": {"highest_filled": -5.64, "lowest_empty": -0.94}}, "dipole_e_Å": 0.46, "angles_deg": {"Si79–N104–Si81": 89}}, {"state": "the first arriving gas", "is": "a molecule of HF", "lengths_Å": {"F123–H124": 0.92}, "stiff_vibrations_per_cm": [4055], "bonded_neighbours_Å": {"F123": "H124 0.92", "H124": "F123 0.92"}, "bader_charges_e": {"F123": -0.77, "H124": 0.77}, "homo_lumo_gap_eV": {"r²SCAN+rVV10": 9.72, "HSE06-D3(BJ)": 10.73}}, {"state": "the second arriving gas", "is": "a molecule of NH₃", "lengths_Å": {"N125–H126": 1.01}, "stiff_vibrations_per_cm": [1663, 1665, 3449, 3570, 3574], "bonded_neighbours_Å": {"N125": "H127 1.01, H126 1.01, H128 1.01", "H126": "N125 1.01"}, "bader_charges_e": {"N125": -1.23, "H126": 0.41}, "homo_lumo_gap_eV": {"r²SCAN+rVV10": 6.21, "HSE06-D3(BJ)": 6.75}}, {"state": "the adsorbed complex", "is": "a minimum off the path, the lowest that was found with the gas whole, which may lie at another site", "energy_eV": -1.55, "lengths_Å": {"N125–H124": 1.32, "F123–H124": 1.11, "N125–H126": 1.04, "H126–N78": 1.92, "F123–H101": 2.07}, "bonded_neighbours_Å": {"N78": "H102 1.03, Si54 1.73, Si60 1.74", "H101": "N77 1.02", "F123": "H124 1.11", "H124": "F123 1.11, N125 1.32", "N125": "H128 1.02, H127 1.02, H126 1.04, H124 1.32", "H126": "N125 1.04"}, "bader_charges_e": {"N78": -2.01, "H101": 0.49, "F123": -0.81, "H124": 0.66, "N125": -1.33, "H126": 0.51, "sum over the atoms from the gas": -0.04}, "gap_eV": {"r²SCAN+rVV10": 4.28, "HSE06-D3(BJ)": 4.93}, "dipole_e_Å": 0.34}, {"state": "the path's start", "is": "a minimum", "energy_eV": -1.42, "lengths_Å": {"Si79–F123": 4.63, "N125–H124": 1.25, "N69–H126": 5.59, "F123–H124": 1.18, "N125–H126": 1.02, "Si79–N69": 1.76, "Si79–N104": 1.93}}, {"state": "saddle 1", "is": "a saddle", "energy_eV": -0.58, "lengths_Å": {"Si79–F123": 2.87, "N125–H124": 1.2, "N69–H126": 5.81, "F123–H124": 1.23, "N125–H126": 1.01, "Si79–N69": 1.91, "Si79–N104": 1.83}, "angles_deg": {"H124–F123–Si79": 94, "N69–Si79–F123": 100, "N104–Si79–F123": 174, "F123–H124–N125": 176, "H126–N125–H124": 111, "N125–H126–N69": 34, "Si79–N69–H126": 37}, "bonded_neighbours_Å": {"N69": "Si81 1.69, Si51 1.75, Si79 1.91", "Si79": "F121 1.62, F118 1.64, F119 1.65, N104 1.83, N69 1.91", "N104": "H114 1.02, H111 1.03, Si79 1.83, Si81 1.84", "F123": "H124 1.23", "H124": "N125 1.20, F123 1.23", "N125": "H126 1.01, H128 1.02, H127 1.05, H124 1.20", "H126": "N125 1.01"}, "bader_charges_e": {"N69": -2.26, "Si79": 3.23, "N104": -1.78, "F123": -0.8, "H124": 0.63, "N125": -1.33, "H126": 0.45}, "gap_eV": {"r²SCAN+rVV10": 3.65, "HSE06-D3(BJ)": 4.21}, "dipole_e_Å": 0.8}, {"state": "intermediate 1", "is": "a minimum", "energy_eV": -1.7, "lengths_Å": {"Si79–F123": 1.67, "N125–H124": 1.02, "N69–H126": 5.26, "F123–H124": 2.71, "N125–H126": 1.02, "Si79–N69": 1.98, "Si79–N104": 1.94}, "bonded_neighbours_Å": {"N69": "Si81 1.68, Si51 1.72, Si79 1.98", "Si79": "F119 1.66, F121 1.67, F123 1.67, F118 1.73, N104 1.94, N69 1.98", "N104": "H111 1.01, H114 1.02, Si81 1.81, Si79 1.94", "F123": "Si79 1.67", "H124": "N125 1.02", "N125": "H126 1.02, H124 1.02, H128 1.04, H127 1.10", "H126": "N125 1.02"}, "bader_charges_e": {"N69": -2.25, "Si79": 3.27, "N104": -1.7, "F123": -0.86, "H124": 0.5, "N125": -1.33, "H126": 0.49}, "gap_eV": {"r²SCAN+rVV10": 3.8, "HSE06-D3(BJ)": 4.37}, "dipole_e_Å": 0.68}, {"state": "intermediate 2", "is": "a minimum", "energy_eV": -1.58, "lengths_Å": {"Si79–F123": 1.7, "N125–H124": 1.06, "N69–H126": 3.83, "F123–H124": 3.67, "N125–H126": 1.03, "Si79–N69": 2.05, "Si79–N104": 1.9}}, {"state": "saddle 2", "is": "a saddle", "energy_eV": -0.75, "lengths_Å": {"Si79–F123": 1.61, "N125–H124": 1.01, "N69–H126": 1.36, "F123–H124": 2.56, "N125–H126": 1.29, "Si79–N69": 3.56, "Si79–N104": 1.85}, "angles_deg": {"H124–F123–Si79": 113, "N69–Si79–F123": 75, "N104–Si79–F123": 126, "F123–H124–N125": 91, "H126–N125–H124": 110, "N125–H126–N69": 171, "Si79–N69–H126": 58}, "imaginary_wavenumber_per_cm": 956, "bonded_neighbours_Å": {"N69": "Si81 1.66, Si51 1.72", "Si79": "F119 1.60, F123 1.61, F121 1.66, F118 1.68, N104 1.85", "N104": "H114 1.02, H111 1.05, Si79 1.85, Si81 1.87", "F123": "Si79 1.61", "H124": "N125 1.01", "N125": "H124 1.01, H127 1.02, H128 1.02, H126 1.29", "H126": "N125 1.29"}, "bader_charges_e": {"N69": -2.12, "Si79": 3.27, "N104": -1.76, "F123": -0.85, "H124": 0.46, "N125": -1.28, "H126": 0.5}, "gap_eV": {"r²SCAN+rVV10": 4.13, "HSE06-D3(BJ)": 4.82}, "dipole_e_Å": 0.0}, {"state": "intermediate 3", "is": "a minimum", "energy_eV": -2.06, "lengths_Å": {"Si79–F123": 1.63, "N125–H124": 1.02, "N69–H126": 1.02, "F123–H124": 2.31, "N125–H126": 2.91, "Si79–N69": 3.58, "Si79–N104": 2.05}, "bonded_neighbours_Å": {"N69": "H126 1.02, Si81 1.69, Si51 1.71", "Si79": "F123 1.63, F119 1.64, F118 1.67, F121 1.71, N125 1.97, N104 2.05", "N104": "H114 1.02, H111 1.02, Si81 1.79, Si79 2.05", "F123": "Si79 1.63", "H124": "N125 1.02", "N125": "H127 1.02, H124 1.02, H128 1.03, Si79 1.97", "H126": "N69 1.02"}, "bader_charges_e": {"N69": -2.03, "Si79": 3.27, "N104": -1.71, "F123": -0.85, "H124": 0.47, "N125": -1.4, "H126": 0.5}, "gap_eV": {"r²SCAN+rVV10": 4.35, "HSE06-D3(BJ)": 5.07}, "dipole_e_Å": -0.43, "other_bonds_since_the_reactants": "Si79–N125 formed"}, {"state": "saddle 3", "is": "a saddle", "energy_eV": -1.77, "lengths_Å": {"Si79–F123": 1.59, "N125–H124": 1.02, "N69–H126": 1.02, "F123–H124": 2.71, "N125–H126": 3.0, "Si79–N69": 4.0, "Si79–N104": 3.14}, "angles_deg": {"H124–F123–Si79": 64, "N69–Si79–F123": 129, "N104–Si79–F123": 167, "F123–H124–N125": 74, "H126–N125–H124": 171, "N125–H126–N69": 109, "Si79–N69–H126": 29}, "bonded_neighbours_Å": {"N69": "H126 1.02, Si81 1.70, Si51 1.71", "Si79": "F123 1.59, F119 1.62, F118 1.62, F121 1.66, N125 1.93", "N104": "H111 1.01, H114 1.02, Si81 1.74", "F123": "Si79 1.59", "H124": "N125 1.02", "N125": "H124 1.02, H127 1.02, H128 1.05, Si79 1.93", "H126": "N69 1.02"}, "bader_charges_e": {"N69": -2.0, "Si79": 3.27, "N104": -1.66, "F123": -0.84, "H124": 0.48, "N125": -1.49, "H126": 0.47}, "gap_eV": {"r²SCAN+rVV10": 4.14, "HSE06-D3(BJ)": 4.82}, "dipole_e_Å": -0.04}, {"state": "the path's end", "is": "a minimum", "energy_eV": -2.06, "lengths_Å": {"Si79–F123": 1.61, "N125–H124": 1.02, "N69–H126": 1.01, "F123–H124": 2.73, "N125–H126": 2.9, "Si79–N69": 4.18, "Si79–N104": 3.98}, "bonded_neighbours_Å": {"N69": "H126 1.01, Si81 1.71, Si51 1.72", "Si79": "F118 1.60, F123 1.61, F119 1.63, F121 1.63, N125 1.95", "N104": "H114 1.02, H111 1.02, Si81 1.74", "F123": "Si79 1.61", "H124": "N125 1.02", "N125": "H124 1.02, H127 1.04, H128 1.04, Si79 1.95", "H126": "N69 1.01"}, "bader_charges_e": {"N69": -1.97, "Si79": 3.28, "N104": -1.65, "F123": -0.85, "H124": 0.45, "N125": -1.47, "H126": 0.44}, "gap_eV": {"r²SCAN+rVV10": 4.14, "HSE06-D3(BJ)": 4.73}, "dipole_e_Å": 0.25, "other_bonds_since_the_reactants": "Si79–N125 formed"}, {"state": "the surface after the step", "is": "a minimum", "lengths_Å": {"N69–H126": 1.02}, "stiff_vibrations_per_cm": [1554, 3467, 3476, 3556], "bonded_neighbours_Å": {"N69": "H126 1.02, Si81 1.72, Si51 1.73", "N104": "H111 1.01, H114 1.01, Si81 1.73", "H126": "N69 1.02"}, "bader_charges_e": {"N69": -1.95, "N104": -1.66, "H126": 0.42}, "gap_eV": {"r²SCAN+rVV10": 4.05, "HSE06-D3(BJ)": 4.59}, "band_edges_from_the_vacuum_eV": {"r²SCAN+rVV10": {"highest_filled": -4.8, "lowest_empty": -0.75}, "HSE06-D3(BJ)": {"highest_filled": -5.48, "lowest_empty": -0.89}}, "dipole_e_Å": 0.68}, {"state": "the first leaving gas", "is": "a molecule of NH₃", "lengths_Å": {"N125–H124": 1.01}, "stiff_vibrations_per_cm": [1661, 1662, 3443, 3564, 3565], "bonded_neighbours_Å": {"H124": "N125 1.01", "N125": "H128 1.01, H127 1.01, H124 1.01"}, "bader_charges_e": {"H124": 0.39, "N125": -1.2}, "homo_lumo_gap_eV": {"r²SCAN+rVV10": 6.21, "HSE06-D3(BJ)": 6.76}}, {"state": "the second leaving gas", "is": "a molecule of SiF₄", "lengths_Å": {"Si79–F123": 1.56}, "bonded_neighbours_Å": {"Si79": "F121 1.56, F119 1.56, F118 1.56, F123 1.56", "F123": "Si79 1.56"}, "bader_charges_e": {"Si79": 3.3, "F123": -0.82}, "homo_lumo_gap_eV": {"r²SCAN+rVV10": 10.5, "HSE06-D3(BJ)": 11.51}}]}, "structures": {"about": "Positions in Å of the reacting groups and the atoms that hold them, with the vacuum along +z. The minima and saddles are r²SCAN+rVV10's. The slab is periodic in its plane, so two bonded atoms may be printed a cell apart.", "the path's start": "Si51 1.71 11.85 11.37; N69 0.80 11.03 12.64; Si79 1.09 10.95 14.38; Si81 -0.91 11.15 12.71; N104 -0.84 10.86 14.48; H111 -1.39 11.56 14.98; H114 -1.18 9.95 14.76; F118 1.01 12.33 15.26; F119 1.14 9.53 15.15; F121 2.74 11.02 14.37; F123 5.50 12.18 15.04; H124 4.56 12.85 15.27; N125 3.64 13.64 15.56; H126 3.66 13.81 16.56; H127 3.73 14.57 15.10; H128 2.72 13.25 15.34", "saddle 1": "Si51 1.71 11.86 11.38; N69 0.84 11.08 12.68; Si79 0.97 11.29 14.58; Si81 -0.85 11.14 12.69; N104 -0.81 10.86 14.51; H111 -1.49 11.46 14.99; H114 -1.01 9.90 14.76; F118 0.96 12.93 14.48; F119 1.01 11.44 16.22; F121 1.93 9.99 14.69; F123 3.68 12.23 14.80; H124 3.35 13.27 15.36; N125 2.97 14.30 15.85; H126 3.25 14.36 16.83; H127 3.32 15.15 15.34; H128 1.96 14.26 15.81", "saddle 2": "Si51 1.68 11.84 11.36; N69 0.84 11.06 12.64; Si79 -0.06 10.21 15.97; Si81 -0.82 11.11 12.80; N104 -1.19 10.65 14.58; H111 -1.92 11.34 14.87; H114 -1.70 9.78 14.42; F118 -0.29 11.78 16.52; F119 -0.79 9.59 17.25; F121 0.13 8.73 15.25; F123 1.54 10.43 16.00; H124 2.28 12.66 14.99; N125 1.36 12.78 14.57; H126 1.14 11.86 13.69; H127 0.68 12.80 15.33; H128 1.36 13.63 14.00", "saddle 3": "Si51 1.70 11.86 11.30; N69 0.76 10.91 12.38; Si79 1.92 11.68 16.13; Si81 -0.85 11.12 12.87; N104 -0.71 10.95 14.59; H111 -1.58 11.08 15.10; H114 -0.30 10.07 14.88; F118 0.75 12.30 17.06; F119 1.83 10.25 16.88; F121 2.37 10.89 14.74; F123 3.29 12.31 16.64; H124 1.59 14.03 15.41; N125 1.46 13.13 14.94; H126 1.30 10.69 13.21; H127 0.46 13.01 14.76; H128 1.93 13.16 14.01", "the path's end": "Si51 1.69 11.84 11.30; N69 0.75 10.89 12.38; Si79 2.99 11.35 15.88; Si81 -0.87 11.11 12.86; N104 -0.76 10.97 14.60; H111 -1.66 11.09 15.05; H114 -0.35 10.09 14.90; F118 2.37 11.63 17.32; F119 4.05 10.21 16.37; F121 2.24 10.27 14.90; F123 4.13 12.33 15.31; H124 1.69 13.47 15.71; N125 1.70 12.62 15.15; H126 1.29 10.55 13.17; H127 0.75 12.20 15.12; H128 1.97 12.87 14.18"}, "run_times": ["search for the lowest product with the learned potential PET-MAD and D3(BJ), 4 runs (120 to 128 atoms): 474 to 590 s each on 16 vCPUs (AMD EPYC, Intel Xeon).", "relaxations with the learned potential PET-MAD and D3(BJ) (122 atoms): 803 s on 8 vCPUs (AMD EPYC).", "search for the step's paths with the learned potential PET-MAD and D3(BJ) (128 atoms): 9,638 s on 16 vCPUs (Intel Xeon).", "starts for a second search with the learned potential PET-MAD and D3(BJ) (128 atoms): 385 s on 8 vCPUs (Intel Xeon).", "searches for saddles and their ends with a learned potential, and not DFT (128 atoms): 209 s on one shared H100.", "first guesses at the step's saddles with the learned potential PET-MAD and D3(BJ) (124 atoms): 458 s on 16 vCPUs (AMD EPYC).", "relaxations with a learned potential, and not DFT (119 atoms): 30 s on one shared H100.", "checks of the proposed structures with the learned potential PET-MAD and D3(BJ) (124 atoms): 61 s on 8 vCPUs (AMD EPYC).", "search for adsorbed complexes with the learned potential PET-MAD and D3(BJ), 3 runs (128 atoms): 676 to 1,015 s each on 16 vCPUs (Intel Xeon).", "single points of a molecule or a capped cluster in HSE06-D3(BJ), ωB97M-V, r²SCAN+rVV10, in a triple-zeta basis, in PySCF, 6 runs (2 to 19 atoms): 8 to 128 s each on 8 vCPUs (AMD EPYC, Intel Xeon).", "single points of a molecule or a capped cluster in HSE06-D3(BJ), ωB97M-V, r²SCAN+rVV10, in a triple-zeta basis, in PySCF, 7 runs (25 atoms): 176 to 200 s each on 16 vCPUs (AMD EPYC, Intel Xeon)."]}